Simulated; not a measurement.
{"formula": "CsNa2CeI6", "space_group": "R3", "property": "magnetic ground state among collinear orders", "method": {"name": "r²SCAN+U (U = 1 eV on Ce)", "program": "dft", "known_error": "On oxides and halides of Ce and uranium we have tested it on only two measured magnets, which are too few to give its error."}, "notes": ["The moments are spins alone, and a site's is that within a sphere whose radius is about 0.4 of its atom's shortest bond.", "The values with spin–orbit coupling rest on a further run, with no atom moved and the spins started along c. All the others leave it out. A small change in Ce's spin doesn't show that the coupling matters little.", "The electrons with a U may settle in several states, and this is the lowest that a search found in this cell. The moment on Ce is the spin alone, without the orbital moment, which opposes the spin and is usually larger.", "In our tests on UO₂, CeO₂ and CeF₃, the gap in r²SCAN+U was about 1 to 3 eV too narrow (against the measured gaps in Chen and Kaltsoyannis, J. Phys. Chem. C 126, 11426, 2022; Lukens et al., Chemical Science, 2023; and Itoh et al., Journal of Luminescence, 2009)."], "caution": "Some of these results are doubtful; see the notes after them.", "structure": {"cell": {"a": 8.314, "c": 22.78}, "sites": [["Cs", "3a", 0, 0, 0], ["Na", "3a", 0, 0, 0.2033], ["Na", "3a", 0, 0, 0.7213], ["Ce", "3a", 0, 0, 0.5318], ["I", "9b", 0.004, 0.3368, 0.1271], ["I", "9b", 0.1034, 0.7615, 0.2886]], "relaxed_in": "r²SCAN+U (U = 1 eV on Ce)", "starting_structure": "a calculated one from the Alexandria database"}, "values": {"magnetic_order": "ferromagnetic", "kind_of_order_is_decided_in_this_method": false, "net_moment_μB_per_formula_unit": 1.0, "magnetisation_T": 0.026, "site_moments_μB": {"Ce": 1.03}, "with_spin_orbit": {"sizes_of_spin_moments_μB": {"Ce": 1.02}, "net_spin_moment_μB_per_formula_unit": 0.99}, "without_it_on_the_same_k_points": {"sizes_of_spin_moments_μB": {"Ce": 1.03}, "net_spin_moment_μB_per_formula_unit": 1.0}}, "ground_state": {"method": "r²SCAN+U", "program": "dft", "energy_above_hull_meV_per_atom": 29}, "notes_on_the_results": {"notes": ["The magnetic order is undecided, since the lowest states are too close to rank with confidence. One of them has opposed spins and no net moment, and the values are for another. The spins lie 8.3 Å or more apart and hardly couple, so they would be paramagnetic at all but the lowest temperatures.", "This is the lowest state found from five collinear starts. With the full k-points, and relaxed only where that promised a gain, the best other state, in which the share of Ce–Ce pairs that are opposed is 2/3 at 8.31 Å and 2/3 at 8.98 Å, lies within 0.1 meV per Ce of it."]}}